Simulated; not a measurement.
{"formula": "NaLaTe2O8", "space_group": "I-4", "property": "spin–orbit splittings at the band edges", "method": {"name": "r²SCAN with spin–orbit coupling", "program": "dft", "known_error": "In our tests on 11 semiconductors with no atom heavier than tellurium, r²SCAN's split-off energies were typically 5% under the measured ones (in Carrier and Wei, arXiv:cond-mat/0403409), while its gaps are usually too narrow, and its spin splittings have had only one test against measurement (Sakano et al., arXiv:1205.3005)."}, "notes": ["The bands, and so the gap, were made self-consistent with spin–orbit coupling, with no atom moved.", "Coordinates of k are in the reciprocal axes of the conventional cell.", "The remaining notes are on the crystal's structure and ground state.", "The gap in r²SCAN is typically 20 to 30% too narrow, by our tests."], "structure": {"cell": {"a": 5.391, "c": 11.607}, "sites": [["Na", "2a", 0, 0, 0], ["La", "2c", 0, 0.5, 0.25], ["Te", "2b", 0, 0, 0.5], ["Te", "2d", 0, 0.5, 0.75], ["O", "8g", 0.1559, 0.2376, 0.4141], ["O", "8g", 0.1595, 0.7396, 0.833]], "relaxed_in": "r²SCAN", "starting_structure": "a calculated one, made by putting other elements into a structure from the Materials Project or the Crystallography Open Database and relaxing it with the learned potential PET-OMat"}, "values": {"r²SCAN_gap_without_the_coupling_eV": 3.14, "r²SCAN_gap_with_the_coupling_eV": 3.13, "valence_top_at": "near k = (0.02, 0.17, 0.02)", "conduction_bottom_at": "Γ", "valence_spin_splitting_meV": 16, "valence_spin_splitting_coefficient_α_eV_Å": "under 0.05", "conduction_spin_splitting_meV": 0, "conduction_spin_splitting_coefficient_α_eV_Å": "under 0.05"}, "ground_state": {"method": "r²SCAN", "program": "dft", "energy_above_hull_meV_per_atom": 45, "magnetic_order": "none"}, "notes_on_the_results": {"notes": ["Without the coupling, neither edge is a threefold level that lies clear of the other bands, so no split-off energy is given.", "Spins at the valence edge: the band's two branches lie 16 meV apart. The edge lies 0.196 Å⁻¹ from Γ, where time reversal makes them meet, and 4.8 meV higher than the band there. Near Γ they have no splitting that is linear in k, or one with a coefficient under 0.05 eV Å.", "Spins at the conduction edge: the band's two branches lie within 1 meV of each other. Near Γ they have no splitting that is linear in k, or one with a coefficient under 0.05 eV Å."]}, "run_times": {"this_property": ["r²SCAN+SOC single point with band energies (12 atoms, 75 k-points, with a search for the band edges over many further k-points): 34 s on 16 vCPUs (Intel Xeon)."]}}